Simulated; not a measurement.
{"step": "RhCl(PF3)2* → Rh(PF3)2* + Cl*", "face": "Rh(111)", "about": "Part of a network of reactions for the thermal atomic layer deposition of Rh on itself. The slab was cut from the crystal at rev-vdW-DF2's lattice (a = 3.811 Å), and is 6.6 Å thick, with its lowest 50% of atoms held. In rev-vdW-DF2's tests of this slab with Cl, CO and an adatom, a finer k-mesh than the energies' moved an energy of adsorption by up to 0.01 eV (0.6%), a wider cell (where the site was the same) by 0.04 eV (2.1%), and more held layers by 0.06 eV (3.0%), where the percentages are of those energies' mean size. The clean slab has no moment in rev-vdW-DF2, but r²SCAN+rVV10 has a magnetic state that is 3 meV an atom lower, which isn't used.", "method": "Plane-wave PAW DFT in our DFT code. rev-vdW-DF2 made the structures and vibrations, from starts that learned potentials proposed, and r²SCAN+rVV10, optB88-vdW and RPBE are single points on those structures. optB88-vdW is close kin to rev-vdW-DF2, so their agreement shows little, and RPBE has no dispersion, so it binds large fragments too weakly. A star marks what is adsorbed. Each fragment is alone in its cell on a clean face, where a film that grows is crowded and rough. Energies are electronic, with no zero-point energy unless they say so. The slab is Rh100, with its lowest 50 atoms held, in a cell of 1.57 nm² by 25 Å, with a dipole correction. Its k-mesh is 2×2 shifted for structures and 3×3 for energies, which are extrapolated from a Gaussian smearing of 0.2 eV. Each energy had a search for lower electronic states. rev-vdW-DF2's also tested for a magnet, and the other methods have spin only where it found one. Wavenumbers are with the slab held still, so by the reduced mass the stretch of a bond to one of its atoms is too low, by up to about half where that atom is much the lighter. Reactants and products are each at their lowest found, and apart, from runs that aren't among those timed here. For a metal complex that any cycle doses, a whole silane, H2, O2, O3 and N2O, that is only among the forms in which it lands from the gas. Free molecules and solids were relaxed in rev-vdW-DF2 too, in cells and meshes of their own, and each method has one cutoff for them and the slab. Atoms count as bonded within 1.22 times the sum of their covalent radii plus 0.1 Å, and hollows of different stacking aren't told apart.", "search": "The learned potential PET-MAD began 18 scans and 40 guesses with the bonds half made, and refined the lowest, which it also tried at 24 other places. Another learned potential climbed from 32 copies of the lowest tops. DFT tried 3 of the lowest paths, and a lower one may exist. Moves between sites and conformers are taken to be faster than the step. One calculator jumped between all these structures, which is the likely cause of any warning on its trajectory's energy.", "known_errors": ["Against 15 barriers of small molecules on Ru, Rh, Ir and NiAl, derived from measurements (three are those of functionals that match molecular beams, one of them RPBE), the mean absolute error was 0.41 eV (46% of the mean size) in rev-vdW-DF2, 0.50 (55%) in r²SCAN+rVV10, 0.35 (39%) in optB88-vdW and 0.16 (18%) in RPBE. On average rev-vdW-DF2 put the 7 from the gas 0.56 eV (77%) too low, the 5 splittings on the surface 0.29 eV (31%) too low and the 3 recombinations 0.28 eV (22%) too high. In rev-vdW-DF2, 29 differences between them of over 0.2 eV (0.87 on average) were 58% off, and 86% had the right sign. So rev-vdW-DF2 missed our pass mark (0.2 eV and 25%, with differences under 50% off and 85% right in sign). RPBE met it. Trends between faces are barely tested. No measured case had a halogen, a precursor or a large ligand, or was on Mo or a silicide.", "In all 26 whole reactions that were checked against tabulated enthalpies (of metal halides, carbonyls and RuO₄), all four methods put the way from the gaseous precursor to the film too far uphill, by a mean 1.6 to 1.9 eV a molecule (47% to 57% of the mean size). Their spread doesn't show this error, and how it's shared among the steps is unknown.", "A random 162 steps were searched again on PET-MAD alone, about three times as hard and from another seed. In rev-vdW-DF2 its top was over 0.1 eV lower (about 14% of a typical barrier) in 24, and that much higher in 11. Only 10 of the lower ones were converged saddles that lead to the products, and those were at most 0.5 eV lower.", "As a test of the program alone, VASP made r²SCAN+rVV10 single points on the same structures for 1099 steps of smaller fragments without spin. Its barriers differed from our DFT code's by a mean 0.004 eV (0.6% of their mean size), and by at most 0.03."], "outcome": "The top is a saddle that was converged on DFT's forces, with a negative curvature along its mode. DFT relaxations from its two sides gave the structures before and after it. Those could stop at 0.05 eV/Å, so either may be a shelf and no true minimum.", "top_above_the_reactants_eV": {"rev-vdW-DF2": 0.07, "r²SCAN+rVV10": 0.2, "optB88-vdW": 0.06, "RPBE": -0.13, "range": "0.33 eV, 287% of their mean size (0.14 eV without RPBE)"}, "top_above_the_free_molecule_eV": {"rev-vdW-DF2": -3.25, "r²SCAN+rVV10": -3.66, "optB88-vdW": -3.34, "RPBE": -1.61, "range": "2.05 eV, 69% of their mean size (0.41 eV without RPBE)", "signs": "agree"}, "reaction_energy_eV": {"rev-vdW-DF2": -0.06, "r²SCAN+rVV10": 0.01, "optB88-vdW": -0.04, "RPBE": -0.27, "range": "0.28 eV, of values near zero (0.07 eV without RPBE)", "signs": "too near zero to tell"}, "rates": {"about": "By transition-state theory, at kT/h over the highest in free energy of the top and the two sides, with no tunnelling, diffusion or count of equivalent paths. Where two fragments meet, a constant is per site, and is to be multiplied by both coverages. The adsorbate's atoms vibrate harmonically on a rigid slab, with imaginary modes and those under 50 cm⁻¹ raised to that, which understates the entropy of what is loosely bound.", "°C": [200, 300, 400], "forward": {"rev-vdW-DF2_zero_point_change_to_the_top_eV": 0.0, "rev-vdW-DF2_prefactor_over_the_top_at_300_°C_per_s": "8.9e+12", "log10_rate_constant_per_s": {"rev-vdW-DF2": [12.2, 12.3, 12.4], "r²SCAN+rVV10": [10.8, 11.2, 11.5], "optB88-vdW": [12.3, 12.5, 12.5], "RPBE": [13.0, 13.1, 13.1], "range": [2.2, 1.9, 1.6], "range_without_RPBE": [1.5, 1.3, 1.0]}}, "backward": {"rev-vdW-DF2_zero_point_change_to_the_top_eV": -0.01, "rev-vdW-DF2_prefactor_over_the_top_at_300_°C_per_s": "3.6e+12", "log10_rate_constant_per_s": {"rev-vdW-DF2": [11.2, 11.4, 11.6], "r²SCAN+rVV10": [10.7, 11.0, 11.2], "optB88-vdW": [11.6, 11.8, 11.9], "RPBE": [9.8, 10.4, 10.8], "range": [1.8, 1.4, 1.1], "range_without_RPBE": [0.9, 0.8, 0.7]}}, "from_the_gas": {"about": "Of an ideal gas that is trapped at every collision, and then either leaves or takes this step, on 15 sites a nm².", "collisions_per_site_and_s_at_10_Pa": [4600.0, 4100.0, 3800.0], "log10_chance_per_collision": {"rev-vdW-DF2": [0.0, 0.0, 0.0], "r²SCAN+rVV10": [0.0, 0.0, 0.0], "optB88-vdW": [0.0, 0.0, 0.0], "RPBE": [0.0, 0.0, 0.0], "range": [0.0, 0.0, 0.0], "range_without_RPBE": [0.0, 0.0, 0.0]}}}, "in_rev-vdW-DF2": {"apart": {"RhCl(PF3)2*": "Rh to 3 Rh; Cl to 1 Rh; P to 1 Rh", "Rh(PF3)2*": "Rh to 3 Rh", "Cl*": "Cl to 3 Rh"}, "along_the_path": {"before": {"eV_against_the_top_on_the_structures_mesh": -0.04, "parting_Rh1–Cl2_Å": 2.73, "bonded": "Rh to 3 Rh; Cl to 3 Rh"}, "top": {"eV_against_the_top_on_the_structures_mesh": 0.0, "parting_Rh1–Cl2_Å": 3.15, "bonded": "Rh to 3 Rh; Cl to 2 Rh"}, "after": {"eV_against_the_top_on_the_structures_mesh": -0.1, "parting_Rh1–Cl2_Å": 3.99, "bonded": "Rh to 3 Rh; Cl to 3 Rh"}}, "at_the_top": {"bonds_to_the_slab_Å": {"Rh1–Rh(s)": [2.57, 2.61, 2.69], "Cl2–Rh(s)": [2.4, 2.43]}, "own_bonds_Å": {"Rh1–P4": 2.18, "F3–P4": 1.58, "P4–F5": 1.58, "P4–F6": 1.58, "Rh1–P8": 2.17, "F7–P8": 1.58, "P8–F9": 1.58, "P8–F10": 1.58}, "bader_charge_e": -0.39, "bader_charges_e": {"Rh1": -0.07, "Cl2": -0.39, "F3": -0.79, "P4": 2.42, "F5": -0.8, "F6": -0.8, "F7": -0.8, "P8": 2.42, "F9": -0.79, "F10": -0.81}, "work_function_eV": {"clean": 5.42, "with_it": 5.59}, "d_band_centre_of_the_bonded_atoms_when_clean_eV": -1.77, "largest_move_of_a_slab_atom_Å": 0.06, "wavenumbers_cm-1": "26i 21 23 27 33 38 65 66 75 127 130 173 175 191 212 228 263 282 337 343 348 359 480 495 785 800 808 812 817 849", "structure_Å": "Rh1 0.00 0.00 2.11; Cl2 1.89 -2.52 2.05; F3 -1.33 -0.89 4.96; P4 -1.44 -1.02 3.39; F5 -2.98 -0.66 3.27; F6 -1.58 -2.60 3.33; F7 2.01 2.21 3.45; P8 0.51 1.69 3.38; F9 0.24 1.64 4.93; F10 -0.19 3.09 3.11; Rh(s) -0.16 -1.41 -0.03; Rh(s) -1.45 0.93 0.05; Rh(s) 1.25 0.95 0.03; Rh(s) 1.24 -3.76 0.06; Rh(s) 2.62 -1.40 0.06"}}, "notes": ["Whatever has over nine atoms other than H is in a wider cell than the rest. Each energy is taken against its own cell's clean slab.", "In RPBE the top lies below the reactants or the products, so the barrier is only the rise to the higher of those."], "doubts": ["Some of these results are doubtful; see the notes after them."], "notes_on_the_results": {"doubts": ["On PET-MAD the molecule broke as it landed in 12 of 64 tries, so it probably also has a faster way to split than this one."]}, "run_times": ["a search for a fragment's poses with the learned potential PET-MAD (110 atoms): 782 s on 16 vCPUs (AMD EPYC).", "a search for a step's saddles with the learned potential PET-MAD (110 atoms): 1,114 s on 16 vCPUs (AMD EPYC).", "rev-vdW-DF2 search for a saddle and its ends in our DFT code, with the learned potential PET-MAD choosing the steps (110 atoms): 1,533 s on 16 vCPUs (AMD EPYC).", "rev-vdW-DF2 relaxation of a slab in our DFT code (100 atoms): 59 s on 16 vCPUs (AMD EPYC).", "rev-vdW-DF2 single point on a slab in our DFT code, with a search for lower electronic states, 3 runs (100 to 110 atoms): 37 to 1,277 s each on 16 vCPUs (AMD EPYC).", "r²SCAN+rVV10 single point on a slab in our DFT code, with a search for lower electronic states, 2 runs (100 to 110 atoms): 352 to 562 s each on 16 vCPUs (AMD EPYC).", "optB88-vdW single point on a slab in our DFT code, with a search for lower electronic states, 2 runs (100 to 110 atoms): 75 to 161 s each on 16 vCPUs (AMD EPYC).", "RPBE single point on a slab in our DFT code, with a search for lower electronic states, 2 runs (100 to 110 atoms): 57 to 130 s each on 16 vCPUs (AMD EPYC).", "searches for saddles and their ends with a learned potential, and not DFT (110 atoms): 10 s on one shared H100.", "rev-vdW-DF2 force constants of an adsorbate by finite differences in our DFT code, 2 runs (110 atoms): 1,493 to 1,897 s each on 16 vCPUs (AMD EPYC)."]}